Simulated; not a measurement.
{"material": "amorphous Ta₇₉Cu₁₅Ti₆", "nominal_atomic_percent": {"Cu": 15.0, "Ta": 79.0, "Ti": 6.0}, "how_its_cells_were_made": "The learned potential PET-MAD-S 1.6 cooled 6 melts of about 100 atoms (starting temperature 2600 to 3000 K) at 20 to 68 K/ps, with its pressure corrected to DFT's, to 45% of their starting temperature, and then to 300 K in a few ps. VASP, in r²SCAN at one k-point, without spin, then relaxed each glass's atoms and volume at 0 K. So fast a quench leaves more disorder than a real glass has, and the composition may really crystallise or unmix.", "cell": "Number 3 of 5. One cell's values scatter about the glass's.", "atoms_in_the_cell": {"Cu": 15, "Ta": 79, "Ti": 6}, "structure": {"method": "A learned potential's quench, relaxed in r²SCAN by VASP.", "cubic_cell_side_angstrom": 12.051, "positions_angstrom": {"Cu": [[2.64, 2.36, 6.02], [0.2, 5.68, 8.05], [11.97, 11.12, 8.26], [9.78, 6.69, 0.35], [6.71, 3.27, 1.21], [1.3, 5.28, 10.35], [0.49, 3.34, 6.97], [7.8, 6.3, 2.67], [10.53, 1.62, 7.23], [10.79, 8.1, 5.49], [5.35, 0.13, 8.23], [0.61, 1.61, 8.8], [4.29, 8.57, 8.11], [3.47, 7.26, 12.01], [2.26, 4.89, 5.79]], "Ta": [[11.75, 5.71, 5.35], [7.68, 11.53, 4.63], [5.48, 2.98, 8.17], [7.43, 10.8, 1.94], [2.27, 10.01, 2.83], [4.09, 3.0, 0.91], [8.35, 3.07, 8.55], [11.86, 9.7, 10.62], [9.41, 6.26, 7.84], [1.91, 7.29, 6.89], [3.79, 7.76, 2.45], [6.74, 5.58, 9.13], [6.67, 8.15, 1.49], [2.12, 7.58, 9.65], [11.7, 9.32, 3.26], [4.19, 4.91, 10.56], [3.01, 11.49, 5.66], [0.51, 2.9, 4.38], [5.27, 7.91, 10.41], [0.24, 10.99, 1.0], [6.38, 8.61, 4.29], [9.09, 2.43, 11.5], [6.54, 3.36, 10.83], [6.68, 9.85, 8.81], [1.42, 2.49, 1.59], [2.97, 1.35, 3.58], [10.02, 3.98, 6.51], [4.47, 10.9, 10.38], [5.07, 5.53, 1.45], [11.79, 1.32, 11.57], [7.11, 6.15, 11.83], [8.04, 0.17, 7.3], [11.52, 8.47, 7.99], [2.42, 9.57, 11.73], [6.47, 7.51, 7.07], [4.74, 6.23, 4.79], [10.14, 0.73, 9.47], [6.15, 0.67, 0.3], [11.52, 4.29, 0.03], [7.01, 4.84, 6.45], [10.08, 1.39, 4.71], [8.55, 6.58, 5.12], [9.84, 9.2, 0.79], [9.58, 4.07, 3.89], [9.14, 5.03, 10.5], [0.64, 0.66, 6.34], [0.52, 7.82, 0.95], [2.21, 5.25, 0.81], [10.0, 11.47, 2.76], [9.39, 10.29, 9.22], [5.59, 1.49, 3.07], [10.81, 2.12, 1.97], [9.39, 11.81, 12.03], [11.16, 3.59, 9.41], [5.28, 0.98, 5.78], [7.24, 0.58, 9.89], [3.16, 4.32, 3.29], [1.57, 7.1, 3.86], [10.48, 6.87, 2.86], [11.28, 6.91, 10.26], [3.64, 8.72, 5.28], [4.3, 1.71, 10.46], [0.94, 9.71, 5.71], [6.5, 4.18, 3.59], [4.81, 10.06, 0.94], [1.71, 11.92, 10.35], [10.45, 10.92, 5.85], [8.99, 9.03, 3.7], [0.1, 4.88, 2.59], [5.68, 10.35, 6.39], [2.58, 3.91, 8.4], [4.88, 10.9, 3.6], [4.29, 5.88, 7.74], [8.22, 1.64, 2.46], [7.57, 2.39, 5.45], [8.46, 7.85, 9.88], [8.51, 9.2, 6.64], [2.35, 10.06, 8.2], [3.09, 0.24, 0.82]], "Ti": [[8.97, 4.42, 1.4], [1.91, 2.9, 10.9], [3.07, 0.96, 8.08], [0.49, 0.07, 3.69], [7.19, 9.92, 11.38], [4.63, 3.64, 5.59]]}}, "density": {"method": "The volume that VASP's r²SCAN gave after the learned potential's quench.", "known_error": "Against 31 measured amorphous metals it was 3% high on average, and its root-mean-square error in a change was 9%.", "g_per_cm3": 14.7}, "resistivity": {"method": "Calculated by the Kubo–Greenwood formula, in r²SCAN without spin, by our plane-wave PAW DFT code, at 500 eV on a shifted 3×3×3 mesh. The formula's delta function is broadened to a half-width of 0.1 eV at 1/e of its height. The conductivity is averaged over the axes. The structure is VASP's relaxed one, with no thermal motion, so the temperature enters only by the Fermi function. Spin–orbit coupling, localisation beyond the cell, and a real sample's impurities, voids and surfaces are left out.", "known_error": "It narrowly missed our bar on 93 measured amorphous metals with under 40% of Mn, Fe and Co. It was about 10% low on average, and the root-mean-square error of the logarithm was 26% (32% among films), against 53% for one constant. By a split made afterwards, the 71 that are based on transition metals give 21% against 28%, with 83% of clearly different pairs in the right order, where our bar is 85%. All ten that measure over 300 µΩ cm came out at 0.4 to 0.7 of that. Only one of the 93 held nitrogen, and none was a boride or phosphide of an early transition metal.", "at_300_k_microohm_cm": 146.0, "at_other_broadenings_microohm_cm": {"0.05 eV": 153.0, "0.2 eV": 145.0, "0.4 eV": 144.0}, "notes_on_the_results": {"cautions": ["Among the checked alloys that were calculated at 100 to 200 µΩ cm, one constant did as well as this method (22%), so a small difference from another such alloy may not be real."]}}, "density_of_states": {"method": "Our sums over the same levels, in r²SCAN without spin, by our plane-wave PAW DFT code, each broadened by exp(−x²/s²) with s = 0.15 eV, and counting both spins.", "known_error": "It wasn't checked against measurements. A measured Sommerfeld coefficient is larger than the bare one, by the electrons' coupling to vibrations and spins.", "at_the_fermi_level_per_ev_and_atom": 0.82}, "run_times": ["r²SCAN ground state and Kubo–Greenwood sums in our DFT code (100 atoms): 413 s on 16 vCPUs (AMD EPYC)."]}